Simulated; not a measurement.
{"formula": "Zn2GeO4", "space_group": "R-3", "property": "a calculation that gave no result", "of": {"calculation": "a search for hops corrected by DFT", "settings": {"ion": "Zn", "by": "interstitial", "directions": 1}}, "method": {"name": "a search for hops corrected by DFT, for the crystal as relaxed in r²SCAN", "program": "UPET 0.3.1, and the DFT code"}, "notes": ["The remaining notes are on the crystal's structure and ground state.", "A real form can lie above another if it is made at high pressure or temperature. DFT can also misrank two forms, as r²SCAN puts rutile above anatase, and hcp Co above bcc.", "The gap in r²SCAN is typically 20 to 30% too narrow, by our tests."], "caution": "The crystal's structure or ground state is in some doubt; see the notes after the results.", "structure": {"cell": {"a": 14.249, "c": 9.516}, "sites": [["Zn", "18f", 0.0215, 0.2117, 0.0843], ["Zn", "18f", 0.0243, 0.2152, 0.4172], ["Ge", "18f", 0.0196, 0.2143, 0.7498], ["O", "18f", 0.0027, 0.3279, 0.7485], ["O", "18f", 0.0842, 0.2088, 0.9037], ["O", "18f", 0.0877, 0.2106, 0.5976], ["O", "18f", 0.1015, 0.2142, 0.2501]], "relaxed_in": "r²SCAN", "starting_structure": "a measured one from the Crystallography Open Database"}, "ground_state": {"method": "r²SCAN", "program": "dft", "energy_above_hull_meV_per_atom": 8, "magnetic_order": "none"}, "notes_on_the_results": {"notes": ["No barrier is given for interstitial Zn, since DFT didn't settle the interstitial in 10 steps from the learned potential's structure. The search ran in the learned potential PET-OMat, in a supercell of 84 atoms that repeats every 10.4 Å, with the crystal's lattice held. The interstitial is made by adding Zn²⁺, against a uniform background charge. As the potential relaxes it in this supercell, without DFT, the interstitial can rest in several forms. Form A is at (0.00, 0.00, 0.48), with 6 O at 2.83 to 2.98 Å, 6 more O at 3.37 to 3.65 Å and 6 Ge at 3.67 to 3.93 Å. Form B, which is 0.03 eV higher, is at (0.67, 0.33, 0.35), with 6 O at 2.82 to 2.94 Å, 6 more O at 3.37 to 3.66 Å and 6 Ge at 3.68 to 3.93 Å. In r²SCAN, form A is the lowest, and form B is 0.01 eV higher. Energies are counted from the interstitial's lowest form, and the potential's values, in the same supercell, are in brackets. Those values, all of the potential's other figures below and the lengths of the hops come from structures that the potential relaxed and DFT didn't. The interstitial's hop calculated in r²SCAN is one from form A to form B, of 4.76 Å along c, with its saddle at 2.15 eV (0.28). DFT's steps broke off before they had settled the form that is 0.01 eV higher and the saddle at 2.15 eV, so each of those energies is only the last step's, and is no result. The potential's own energies, on structures that it relaxed and DFT didn't, give 0.28 eV in this supercell. Taken as they stand, DFT's give a path along c at 2.15 eV. That figure comes from a run that broke down, so it is no result. As the potential relaxes it, form A has equivalent places 0.4 Å apart, which the search counts as one. No saddle was sought for the step between them, so if the path needs that step, the barrier may be higher. Within one search, any second potential only recalculates the energies, with no atom moved, and its figures aren't given here.", "The remaining notes are on the crystal's structure and ground state.", "The crystal lies 8 meV per atom above another structure of this formula, one from Alexandria in space group P4_122."]}, "run_times": {"this_calculation": ["The learned potential PET-MAD, relaxations and nudged elastic bands for an interstitial's hops, then single points of the smaller cell in PET-OMat (85 atoms, at least 23 paths, minima and saddles relaxed again with 169 atoms): 2.1 h on 16 vCPUs (AMD EPYC).", "The learned potential PET-OMat, relaxations and nudged elastic bands for an interstitial's hops, then single points of the smaller cell in PET-MAD (85 atoms, at least 2 paths, minima and saddles relaxed again with 169 atoms): 11 min on 16 vCPUs (AMD EPYC).", "The learned potential PET-OMat, finite-difference Hessian to precondition DFT's steps, 3 runs (85 atoms): 75 to 81 s each on 4 vCPUs (Intel Xeon), summing to 3.9 min.", "r²SCAN single point, 33 runs (85 atoms, 1 k-point, charged cell): 23 to 32 s each on 4 vCPUs (AMD EPYC), summing to 14 min.", "Together these used 37 vCPU-hours."]}}